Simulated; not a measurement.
{"formula": "CaRuGe", "space_group": "P4/nmm", "property": "Mössbauer parameters", "of": {"nucleus": "99Ru"}, "method": {"name": "r²SCAN", "program": "dft", "known_error": "In our tests its isomer shifts missed 11 measured ones by 0.06 mm/s on average, of a range of 1.9."}, "notes": ["The parameters are for atoms at rest. Velocities are for the γ ray of 89.4 keV. The coupling is eQVzz, for the excited level's tabulated quadrupole moment Q of +231 mb (Stone, IAEA, INDC(NDS)-0833, 2021).", "The isomer shift is against Ru metal, from the density at the nucleus by a straight line that is fitted to the measured shifts of 11 sites. Four of those are complex ions, which we calculated in salts of our own choice. We haven't compared this nucleus's calculated couplings with measured ones."], "structure": {"origin_choice": 2, "cell": {"a": 4.318, "c": 6.632}, "sites": [["Ca", "2c", 0.25, 0.25, 0.3138], ["Ru", "2a", 0.75, 0.25, 0], ["Ge", "2c", 0.25, 0.25, 0.8155]], "relaxed_in": "r²SCAN", "starting_structure": "a calculated one from the Open Quantum Materials Database"}, "values": {"sites": {"Ru": {"isomer_shift_mm_per_s": -0.46, "quadrupole_coupling_mm_per_s": 0.62, "Vzz_1e21_V_per_m2": 8.05, "asymmetry": 0, "Vzz_axis": "along c"}}}, "ground_state": {"method": "r²SCAN", "program": "dft", "energy_above_hull_meV_per_atom": 0, "magnetic_order": "none"}, "notes_on_the_results": {"notes": ["By Löwdin's projections, Ru's d orbitals hold 7.57 electrons, and dxy + dx²−y² − (dxz + dyz)/2 − dz² is −0.27, with z along the axis of Vzz. These counts move charge from anions to cations, so they compare only between sites with like neighbours, and to about 0.03 electron. A positive imbalance makes Vzz more positive, but uneven p orbitals, which aren't counted, often outweigh it."]}, "run_times": {"this_property": ["r²SCAN single point with electric field gradients (6 atoms, 3,136 k-points): 12 s on 16 vCPUs (AMD EPYC).", "r²SCAN single point with electric field gradients (6 atoms, 1,536 k-points): 19 s on 4 vCPUs (AMD EPYC).", "r²SCAN single point (6 atoms, 720 k-points): 14 s on 4 vCPUs (AMD EPYC).", "Together these used 5.4 vCPU-minutes."]}}